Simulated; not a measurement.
{"material": "amorphous Tm₀.₉Ti₀.₁O₁.₅₅ on 4H-SiC", "family": "amorphous insulators on GaN and silicon carbide", "design": {"channel": "4H-SiC", "host": "Tm", "guest": "Ti", "share": 0.1, "nitrogen": 0}, "what": "one cell of amorphous Tm₀.₉Ti₀.₁O₁.₅₅", "formula": "Ti4Tm36O62", "method": "Quenched from the melt with the learned potential PET-MAD, which also gave the vibrations, and relaxed with its cell in r²SCAN (our DFT code). The gap with vibrations is from one snapshot, so its difference from the gap at rest is noisy. A gap is at Γ. It passes over one filled level for every 20 anions, and up to as many empty ones that are spread over fewer than ten atoms. The optical permittivity is from r²SCAN in VASP.", "check_against_measurements": {"summary": "Barriers for holes were compared with 18 photoemission values from three groups, mostly of simple oxides on GaN. A change of insulator within one group's values was 0.63 eV off, against 1.03 eV for predicting no change, but among the metal oxides alone it was hardly better than predicting no change. Barriers for electrons failed the same check (1.6 eV off, no better than no change), and oxynitrides, the interface's own dipole and the other properties are unchecked.", "properties": {"barrier for holes": {"bar": "missed, with an error in a change of 0.63 eV, where 0.5 was allowed and predicting no change gives 1.03", "least_change_taken_as_resolved": "0.65 eV"}}, "failed": {"barrier for electrons": "an error in a change of 1.63 eV, against a bar of 0.50 and 1.60 for predicting no change"}}, "known_limit": "Against 12 measured cases on GaN and SiC, ten of this method's conduction edges were within about 0.8 eV, as often high as low. MgO's was about 3 eV too low, and that of an oxide of Al and Ti 1.5 eV too high. So a change in the barrier for electrons between insulators was no better than predicting none. Where our DFT code holds a lanthanide's 4f shell in the core, it uses pslibrary's PAW files with an added f projector. That projector was set by agreement with VASP, so a repeat in VASP isn't wholly independent.", "caveats": ["The learned potential treated Tm as Lu. DFT has Tm with its 4f shell in the core, so the edges leave out any 4f levels.", "By our own rule, a cell is partly crystallised if its cations' strongest Bragg peak is over half a perfect crystal's. Glassy ones have 0.15 to 0.4 of it, and some lie between.", "The hybrid's gaps of these glasses can miss those of real films by about 2 eV either way. Silica's is 9.9 eV against a measured 8.9 (Afanas'ev and Stesmans, 2000), and MgO's barriers on GaN are 2.3 eV for holes and 0.1 for electrons, against a measured 1.2 and 2.8 (Supardan and colleagues, 2019)."], "quench_ps": 13.8, "partly_crystallised": false, "density_g_cm3": 8.697, "optical_permittivity_zz": 3.948, "gap_ev": {"r2scan": 3.768, "hse06": 4.984, "dielectric_dependent_pbe0": 5.782, "dielectric_dependent_pbe0_with_vibrations": 5.469}, "cations": {"Ti": {"anions_around": 5.25, "median_bond_angstrom": 1.916}, "Tm": {"anions_around": 6.472, "median_bond_angstrom": 2.242}}, "largest_force_left_ev_angstrom": 0.02, "structure_from_learned_potential": {"lattice_angstrom": [[11.155, 0.0, 0.0], [0.0, 11.155, 0.0], [0.0, 0.0, 11.155]], "sites_fractional": [["Ti", 0.3772, 0.0681, 0.5264], ["O", 0.7528, 0.9278, 0.0053], ["Tm", 0.9625, 0.139, 0.5841], ["Tm", 0.4475, 0.2437, 0.7926], ["Tm", 0.2106, 0.6184, 0.6042], ["O", 0.2656, 0.7968, 0.6603], ["O", 0.4003, 0.6747, 0.2177], ["Tm", 0.2493, 0.054, 0.0255], ["O", 0.5734, 0.3955, 0.8608], ["O", 0.8717, 0.554, 0.4383], ["O", 0.0691, 0.7414, 0.5392], ["Tm", 0.4958, 0.758, 0.3661], ["O", 0.2691, 0.9576, 0.8644], ["O", 0.3538, 0.5021, 0.6826], ["O", 0.6155, 0.9141, 0.2685], ["Tm", 0.9615, 0.7231, 0.3861], ["Tm", 0.6596, 0.0195, 0.6832], ["Tm", 0.4691, 0.0422, 0.2553], ["Ti", 0.0204, 0.5011, 0.1416], ["Tm", 0.9444, 0.8222, 0.6713], ["O", 0.5993, 0.6611, 0.7407], ["Tm", 0.0603, 0.787, 0.1382], ["O", 0.3292, 0.18, 0.6551], ["O", 0.8985, 0.4121, 0.2205], ["Tm", 0.405, 0.7517, 0.0457], ["O", 0.5917, 0.5242, 0.4786], ["O", 0.2946, 0.3979, 0.4375], ["O", 0.9538, 0.0273, 0.4347], ["Tm", 0.4535, 0.8053, 0.7128], ["Tm", 0.7266, 0.5051, 0.3246], ["O", 0.9423, 0.6293, 0.0802], ["Tm", 0.1854, 0.7868, 0.8482], ["Tm", 0.7653, 0.2535, 0.1686], ["Tm", 0.0195, 0.3942, 0.3873], ["O", 0.8677, 0.6393, 0.6988], ["Tm", 0.7547, 0.2973, 0.8261], ["O", 0.4068, 0.1786, 0.3962], ["Tm", 0.2366, 0.3447, 0.6203], ["Tm", 0.554, 0.4863, 0.6741], ["O", 0.8827, 0.8305, 0.2385], ["Tm", 0.917, 0.0473, 0.015], ["O", 0.8303, 0.8144, 0.4875], ["O", 0.9851, 0.7873, 0.8673], ["Tm", 0.7111, 0.261, 0.5314], ["O", 0.1207, 0.223, 0.3953], ["O", 0.6641, 0.6762, 0.2956], ["O", 0.4208, 0.9479, 0.09], ["O", 0.1355, 0.5998, 0.7884], ["Tm", 0.0627, 0.0506, 0.2848], ["Tm", 0.7865, 0.9658, 0.3751], ["O", 0.0877, 0.6062, 0.2621], ["O", 0.6101, 0.1471, 0.8276], ["O", 0.0765, 0.9737, 0.1], ["O", 0.0201, 0.9917, 0.6955], ["O", 0.0892, 0.24, 0.6878], ["Tm", 0.4852, 0.3623, 0.4176], ["O", 0.1128, 0.8584, 0.3125], ["O", 0.6669, 0.3193, 0.3457], ["O", 0.0932, 0.4674, 0.5521], ["Tm", 0.9541, 0.5927, 0.8814], ["Tm", 0.0778, 0.3082, 0.8736], ["O", 0.7562, 0.5722, 0.9189], ["O", 0.4712, 0.9965, 0.6363], ["O", 0.3666, 0.7037, 0.8604], ["O", 0.8836, 0.103, 0.2046], ["O", 0.599, 0.6998, 0.0259], ["O", 0.2093, 0.7367, 0.0349], ["O", 0.1529, 0.3902, 0.2336], ["Tm", 0.7167, 0.796, 0.1574], ["O", 0.5243, 0.3027, 0.5995], ["Tm", 0.2809, 0.5507, 0.2901], ["Ti", 0.613, 0.5308, 0.9836], ["O", 0.8955, 0.3057, 0.4971], ["Tm", 0.2939, 0.524, 0.8769], ["O", 0.2636, 0.3398, 0.8273], ["Tm", 0.4775, 0.3243, 0.0803], ["O", 0.0897, 0.4606, 0.9985], ["O", 0.5616, 0.8971, 0.8448], ["O", 0.3921, 0.3715, 0.2389], ["Tm", 0.5703, 0.0344, 0.9791], ["O", 0.3087, 0.6699, 0.4394], ["O", 0.5885, 0.1652, 0.1405], ["Tm", 0.1831, 0.0684, 0.7374], ["O", 0.0947, 0.1307, 0.9247], ["O", 0.3908, 0.9336, 0.3977], ["O", 0.5499, 0.7836, 0.543], ["O", 0.9266, 0.4044, 0.8093], ["Tm", 0.2228, 0.8476, 0.466], ["O", 0.4358, 0.5081, 0.0096], ["O", 0.8009, 0.1667, 0.6876], ["Ti", 0.2526, 0.2713, 0.3048], ["O", 0.8308, 0.2184, 0.9883], ["O", 0.4045, 0.1774, 0.9706], ["Tm", 0.7098, 0.6952, 0.574], ["O", 0.2562, 0.1336, 0.2109], ["O", 0.7599, 0.8611, 0.7057], ["O", 0.6512, 0.4277, 0.1077], ["Tm", 0.9091, 0.4684, 0.6276], ["O", 0.6866, 0.0736, 0.4953], ["O", 0.7314, 0.4086, 0.6616], ["Tm", 0.7075, 0.7706, 0.8646], ["O", 0.2212, 0.0237, 0.5403]]}, "structure_after_r2scan": {"lattice_angstrom": [[11.014, 0.008, 0.173], [0.008, 11.162, -0.179], [0.173, -0.179, 11.289]], "sites_fractional": [["Ti", 0.3797, 0.0701, 0.5253], ["O", 0.75, 0.9267, 0.0051], ["Tm", 0.9706, 0.1395, 0.5795], ["Tm", 0.4443, 0.2413, 0.7934], ["Tm", 0.2128, 0.6183, 0.6048], ["O", 0.2556, 0.8025, 0.6629], ["O", 0.3977, 0.6845, 0.2182], ["Tm", 0.2553, 0.0558, 0.0236], ["O", 0.5682, 0.3937, 0.8623], ["O", 0.8697, 0.556, 0.4433], ["O", 0.0695, 0.7376, 0.5342], ["Tm", 0.4989, 0.7624, 0.3664], ["O", 0.2764, 0.955, 0.8628], ["O", 0.3488, 0.501, 0.6853], ["O", 0.6148, 0.9127, 0.2649], ["Tm", 0.9614, 0.7228, 0.3861], ["Tm", 0.6571, 0.018, 0.6806], ["Tm", 0.4668, 0.0433, 0.2528], ["Ti", 0.0222, 0.5005, 0.1436], ["Tm", 0.9469, 0.8202, 0.6746], ["O", 0.597, 0.6655, 0.7332], ["Tm", 0.0638, 0.7837, 0.1419], ["O", 0.3271, 0.1822, 0.6543], ["O", 0.8996, 0.4125, 0.2224], ["Tm", 0.4044, 0.7484, 0.0443], ["O", 0.5963, 0.5236, 0.4839], ["O", 0.2916, 0.3983, 0.4386], ["O", 0.9427, 0.0349, 0.4252], ["Tm", 0.4497, 0.809, 0.7137], ["Tm", 0.7292, 0.5038, 0.3257], ["O", 0.9379, 0.627, 0.0877], ["Tm", 0.1827, 0.7883, 0.8528], ["Tm", 0.7694, 0.2524, 0.1626], ["Tm", 0.0203, 0.3977, 0.3901], ["O", 0.8613, 0.6439, 0.7072], ["Tm", 0.754, 0.2946, 0.8244], ["O", 0.4071, 0.1796, 0.3958], ["Tm", 0.2355, 0.3455, 0.6245], ["Tm", 0.5502, 0.4858, 0.6812], ["O", 0.8846, 0.8327, 0.2407], ["Tm", 0.9252, 0.0399, 0.0075], ["O", 0.8314, 0.8159, 0.4922], ["O", 0.9787, 0.7927, 0.8759], ["Tm", 0.7124, 0.2593, 0.5296], ["O", 0.1183, 0.2227, 0.3932], ["O", 0.669, 0.6763, 0.2945], ["O", 0.4204, 0.9477, 0.0863], ["O", 0.1302, 0.6045, 0.7871], ["Tm", 0.0611, 0.0515, 0.2799], ["Tm", 0.7771, 0.9569, 0.3826], ["O", 0.0894, 0.6054, 0.2621], ["O", 0.6113, 0.1467, 0.8286], ["O", 0.0853, 0.9659, 0.096], ["O", 0.0195, 0.9927, 0.6919], ["O", 0.0902, 0.2366, 0.6942], ["Tm", 0.4858, 0.362, 0.4205], ["O", 0.1149, 0.8593, 0.3137], ["O", 0.6712, 0.3177, 0.3433], ["O", 0.0919, 0.468, 0.5555], ["Tm", 0.953, 0.5935, 0.8891], ["Tm", 0.07, 0.3011, 0.8776], ["O", 0.7534, 0.572, 0.9166], ["O", 0.4623, 0.9995, 0.6411], ["O", 0.3656, 0.7026, 0.8567], ["O", 0.8946, 0.1091, 0.1896], ["O", 0.5978, 0.7014, 0.0251], ["O", 0.2054, 0.7118, 0.0284], ["O", 0.1563, 0.3875, 0.2328], ["Tm", 0.7213, 0.7934, 0.1526], ["O", 0.5218, 0.3047, 0.5984], ["Tm", 0.2863, 0.5516, 0.2887], ["Ti", 0.6104, 0.5302, 0.9859], ["O", 0.8989, 0.3079, 0.5009], ["Tm", 0.2804, 0.5277, 0.8876], ["O", 0.261, 0.3409, 0.8321], ["Tm", 0.4776, 0.3245, 0.0795], ["O", 0.091, 0.4619, 0.9969], ["O", 0.5617, 0.8966, 0.8415], ["O", 0.3981, 0.3763, 0.2427], ["Tm", 0.5741, 0.0322, 0.9768], ["O", 0.3158, 0.6711, 0.4413], ["O", 0.5891, 0.1659, 0.1367], ["Tm", 0.1874, 0.0613, 0.7356], ["O", 0.0987, 0.1232, 0.9234], ["O", 0.3942, 0.9358, 0.3987], ["O", 0.5564, 0.7929, 0.5415], ["O", 0.9262, 0.4077, 0.8112], ["Tm", 0.2222, 0.8483, 0.4667], ["O", 0.4307, 0.513, 0.0152], ["O", 0.8002, 0.1653, 0.6791], ["Ti", 0.254, 0.2726, 0.3068], ["O", 0.8429, 0.2169, 0.9786], ["O", 0.4039, 0.1788, 0.9701], ["Tm", 0.7087, 0.6896, 0.5696], ["O", 0.2639, 0.1334, 0.2103], ["O", 0.7646, 0.868, 0.7091], ["O", 0.6527, 0.4251, 0.1014], ["Tm", 0.9075, 0.4709, 0.6346], ["O", 0.6714, 0.0728, 0.4954], ["O", 0.7293, 0.4047, 0.6664], ["Tm", 0.7097, 0.768, 0.8577], ["O", 0.2191, 0.0283, 0.5365]]}, "run_times": ["r²SCAN and HSE06 on the channel's crystal in our DFT code (8 atoms): 8 s on 16 vCPUs (Intel Xeon).", "melt, quench and vibrations of the glass with PET-MAD, 6 runs (102 atoms): 2,441 to 3,265 s each on 4 vCPUs (AMD EPYC).", "r²SCAN relaxation of the glass in our DFT code, 6 runs (102 atoms): 135 to 993 s each on 16 vCPUs (AMD EPYC, Intel Xeon).", "levels of the glass in our DFT code, once with HSE06 and twice with dielectric-dependent PBE0, 6 runs (102 atoms): 240 to 572 s each on 16 vCPUs (AMD EPYC, Intel Xeon).", "melt and quench of the insulator on the channel with PET-MAD, 10 runs (272 atoms): 594 to 1,373 s each on 16 vCPUs (AMD EPYC, Intel Xeon).", "r²SCAN relaxation of the stack in our DFT code, 10 runs (368 atoms): 253 to 580 s each on 16 vCPUs (Intel Xeon)."]}